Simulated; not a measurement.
{"formula": "Ag3PO4", "space_group": "P-43n", "property": "a calculation that gave no result", "of": "the paramagnet's gap, local moments and mass enhancement, from its d electrons' repulsion", "method": {"name": "DFT+DMFT, starting from the crystal as relaxed in r²SCAN", "program": "Quantum ESPRESSO 7.5", "settings": {"double_counting": "following", "kelvin": 600, "anion_u": true}, "in_general": "Dynamical mean-field theory solves open d shells' density–density repulsion by quantum Monte Carlo, without magnetic order, spin–orbit coupling or correlations between atoms. It starts from DFT, with a fixed U lowering anions' p levels. U is from linear response (±0.5 eV), and J 70% of the atom's. Gaps are mostly within 1 eV of measurement (Fe₂O₃'s is nearly doubled), γ within about threefold. Some Mott insulators stay metallic. Its bands are r²SCAN's, or PBEsol's if that loop fails, lets a d count run away or loses a high spin. In our tests its gaps on r²SCAN's and PBEsol's bands differed by up to about 0.8 eV, either way. On r²SCAN's its γ was lower in 9 of 10 metals, typically by 15%, and so further below measurement in 8. On r²SCAN's bands over a third of the high-spin oxides of Mn, Fe and Co didn't settle, and so got no values. On PBEsol's, the fluoride MnF₂'s gap is 2 to 4 eV too narrow. Quantum ESPRESSO gives the bands and U. TRIQS gives the orbitals and lattice sums, and w2dynamics the Monte Carlo, which TRIQS repeats. Our own scripts run the loop, fit the self-energy, and derive gaps, masses and γ."}, "notes": ["Its times may leave out other runs that it had begun."], "structure": {"cell": {"a": 6.019}, "sites": [["Ag", "6c", 0.25, 0.5, 0], ["P", "2a", 0, 0, 0], ["O", "8e", 0.1488, 0.1488, 0.1488]], "relaxed_in": "r²SCAN", "starting_structure": "a measured one from the Crystallography Open Database"}, "notes_on_the_results": {"notes": ["In PBEsol without spin, the d shell of Ag has under 0.25 states in the nearest 1.5 eV of the filled bands or of the empty ones. That is this method's cut-off, so it finds no open shell to correlate."]}, "run_times": {"this_calculation": ["Quantum ESPRESSO, PBEsol ground state with its orbital projections (16 atoms): 14 s on 16 vCPUs (AMD EPYC)."]}}